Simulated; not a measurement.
{"formula": "C2H2CaO4", "space_group": "P4_32_12", "property": "dielectric response", "method": {"name": "r²SCAN perturbation theory for the field, and r²SCAN+rVV10 finite displacements for the vibrations, at 0 K", "program": "dft", "known_error": "In our tests against measurements, in r²SCAN, electronic permittivities of main-group and closed-shell compounds were typically 4% too high (65 crystals), but no tested crystal was molecular or hydrogen-bonded."}, "notes": ["Harmonic stretches of bonds to H lie several per cent above the real ones.", "The indices and the reflectance, at normal incidence, hold well below the gap and above the vibrations, and the polarisability is by Clausius and Mossotti's relation. A single permittivity is a mean over directions, and the single index and the reflectance follow from the mean electronic permittivity. The principal indices are listed lowest first, and the birefringence is their spread.", "Tensors have x along a and y in the plane of a and b, and a Born tensor is that of the atom at its site's listed position, with a row for each direction of the field. An element's sites are numbered in the structure's order.", "The listed frequencies are harmonic, at Γ and transverse, with each degenerate set given once. Stability away from Γ wasn't calculated.", "The remaining notes are on the crystal's structure and ground state.", "The gap in r²SCAN+rVV10 is typically 20 to 30% too narrow, by our tests."], "caution": "Some of these results are doubtful; see the notes after them.", "values": {"static_permittivity": null, "electronic_permittivity": 2.43, "ionic_permittivity": null, "refractive_index": 1.56, "principal_refractive_indices": [1.541, 1.566, 1.566], "birefringence": 0.025, "reflectance_below_the_gap": 0.047, "electronic_polarisability_Å3_per_formula_unit": 7.9, "static_permittivity_tensor": null, "electronic_permittivity_tensor": [[2.45, 0, 0], [0, 2.45, 0], [0, 0, 2.37]], "born_charges_e": [{"site": "Ca", "mean": 2.57, "tensor": [[2.68, -0.02, 0.03], [-0.02, 2.68, -0.03], [-0.11, 0.11, 2.35]]}, {"site": "H", "mean": 0.01, "tensor": [[0.11, -0.02, 0.13], [-0.03, 0.03, 0.05], [0.12, 0.06, -0.09]]}, {"site": "C", "mean": 1.5, "tensor": [[0.44, 0.1, -0.34], [0.04, 2.87, 0.3], [-0.4, 0.41, 1.2]]}, {"site": "O1", "mean": -1.4, "tensor": [[-2.2, -0.27, -0.74], [-0.03, -0.7, -0.13], [-0.3, -0.23, -1.31]]}, {"site": "O2", "mean": -1.4, "tensor": [[-2.52, -0.29, 0.49], [-0.11, -0.71, 0.09], [-0.07, 0.04, -0.98]]}], "infrared_active_frequencies_cm-1": [40, 60, 76, 85, 93, 108, 118, 124, 132, 160, 171, 172, 198, 224, 242, 264, 265, 284, 303, 310, 310, 794, 795, 801, 1082, 1083, 1085, 1373, 1378, 1393, 1406, 1408, 1419, 1600, 1625, 1635, 2985, 2986, 2996], "permittivity_that_each_adds": null, "other_optical_frequencies_cm-1": [43, 45, 64, 65, 93, 98, 105, 108, 127, 133, 169, 171, 178, 204, 209, 235, 247, 250, 298, 306, 309, 309, 792, 792, 804, 1081, 1085, 1085, 1365, 1392, 1394, 1405, 1409, 1413, 1583, 1596, 1638, 2986, 2995, 2996], "highest_polar_longitudinal_frequency_cm-1": 2996}, "structure": {"cell": {"a": 6.793, "c": 8.912}, "sites": [["Ca", "4a", 0.211, 0.211, 0], ["H", "8b", 0.1086, 0.6733, 0.1855], ["C", "8b", 0.1806, 0.701, 0.0766], ["O", "8b", 0.0552, 0.2784, 0.245], ["O", "8b", 0.1251, 0.7843, 0.4612]], "relaxed_in": "r²SCAN+rVV10", "starting_structure": "a measured one from the Crystallography Open Database"}, "ground_state": {"method": "r²SCAN+rVV10", "program": "dft", "energy_above_hull_meV_per_atom": 147, "magnetic_order": "none"}, "notes_on_the_results": {"notes": ["The static permittivity is too unsure to count as a result. It rests on a polar vibration so soft, at 40 cm⁻¹, that a small error in the forces would change it by more than a fifth. As calculated, the static permittivity would be 5.96 in the plane of a and b and 13.1 along c, with a mean of 8.35. The polar vibrations' mean frequency, weighted by what each adds and taken over inverse squares, is only roughly 58 cm⁻¹.", "The lowest optical vibration's kinetic energy is 64% O and 29% Ca, and the highest one's 92% H."]}, "run_times": {"this_property": ["r²SCAN+rVV10 finite-difference Γ-point phonons with their ground state (36 atoms, 36 k-points): 1.9 min on 16 vCPUs (AMD EPYC).", "r²SCAN DFPT permittivity and Born charges with their ground state (36 atoms, 36 k-points, further k-points of its own for the field's response): 15 s on 16 vCPUs (AMD EPYC).", "Together these used 34 vCPU-minutes."]}}